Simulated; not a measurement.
{"formula": "ScTaFe4", "space_group": "F-43m", "property": "orbital make-up of the electronic states", "method": {"name": "r²SCAN, with Löwdin's projections of the states", "program": "our DFT code", "known_error": "In our tests on 61 crystals, our DFT code and VASP agreed within 0.05 eV on a centre and 1 point on a share nine times in ten, but another choice of orbitals often changes a share by 10 to 60% of itself, and typically moves a centre by 0.1 eV, or by 0.3 for an early metal's d and 0.7 for a metal's p."}, "notes": ["Our DFT code projects the states on free atoms' orbitals, made orthogonal by Löwdin's method, and our own script averages over energy, so counts and shares are approximate.", "A shell's centre is the mean energy of the middle 80% of its filled states, over all its element's atoms, and its marks are the means around their 10% and 90% points. Its count includes its share of the bonds, so a formally empty shell has one too.", "Energies are from the Fermi level, and states are counted down to −12 eV, or −17 for Sc 3d and Ta 5d. A shell may have gaps between its marks, so its centre is a mean and needn't be a level. Weight in a distant band can pull a mark far out, and the centre too.", "Densities of states are of both spins, and are converged to about 5%, except beside narrow peaks and in dips. Those at the Fermi level are averaged over about 0.1 eV, so beside a steep edge they take in its tail.", "The rest of the states lies in shells that aren't named, such as most elements' outer s, or in no orbital, as between the atoms. Most metals' empty p shells aren't projected on, so their neighbours' counts and shares take in part of that weight.", "The d shell of Sc is wide enough to take in part of the neighbours' states, so its weight in the filled states and at the Fermi level can be too high.", "These states are calculated without spin–orbit coupling, which would split Ta 5d.", "The remaining notes are on the crystal's structure and ground state.", "r²SCAN puts the magnetic metals Cr, Fe and Co too low in energy beside many of their compounds, so one that has been made can seem unstable, most of all where that element is among its competing phases.", "The magnetic orders were compared without spin–orbit coupling, which is strong on Ta, and can change which is lowest.", "r²SCAN can give a metal moments that are too large, or that the real one lacks, and can choose the wrong order."], "structure": {"cell": {"a": 6.941}, "sites": [["Sc", "4a", 0, 0, 0], ["Ta", "4c", 0.25, 0.25, 0.25], ["Fe", "16e", 0.625, 0.625, 0.625]], "relaxed_in": "r²SCAN", "starting_structure": "a calculated one from the Alexandria database"}, "values": {"filled_shells": {"Sc 3d": {"electrons_per_atom": 2.0, "centre_eV": -2.14, "lower_mark_eV": -4.6, "upper_mark_eV": -0.7}, "Ta 5d": {"electrons_per_atom": 4.0, "centre_eV": -2.47, "lower_mark_eV": -4.4, "upper_mark_eV": -0.9}, "Fe 3d": {"electrons_per_atom": 6.8, "centre_eV": -2.56, "lower_mark_eV": -4.3, "upper_mark_eV": -1.0}}, "states_at_the_fermi_level_per_eV_per_atom": 0.59, "mean_states_per_eV_per_atom_in_ranges_from_the_fermi_level": {"−1.5 to 0 eV": 1.12, "−0.3 to 0 eV": 0.56, "0 to 0.3 eV": 0.53, "0 to 1.5 eV": 1.03}, "shares_at_the_fermi_level_percent": {"Fe 3d": 48, "Ta 5d": 19, "Sc 3d": 12, "the rest": 21}, "states_at_the_fermi_level_per_eV_per_atom_of_its_element": {"Sc 3d": 0.41, "Ta 5d": 0.66, "Fe 3d": 0.43}}, "ground_state": {"method": "r²SCAN", "program": "our DFT code", "energy_above_hull_meV_per_atom": 10, "magnetic_order": "ferrimagnetic"}, "notes_on_the_results": {"notes": ["Within 1.5 eV of the Fermi level the density of states, per eV and atom and averaged over about 0.1 eV, is highest (2.25) at −1.30 eV. It stays above half of that from −2.63 to −0.78 eV, which reaches beyond those 1.5 eV. Within 1.5 eV of the Fermi level it is lowest (0.26) at −0.40 eV."]}, "run_times": {"this_property": ["Our DFT code, r²SCAN single point with density of states (6 atoms, 9×9×9 k-mesh, 16×16×16 k-mesh for the density of states, spin-polarised): 57 s on 4 vCPUs (AMD EPYC)."]}}